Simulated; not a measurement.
{"formula": "Rb3CeBr6", "space_group": "P2_1/c", "property": "Bader charges", "method": {"name": "r²SCAN+U (U = 1 eV on Ce), with Bader's analysis of the density", "program": "our DFT code", "known_error": "In our tests on over 100 crystals, our DFT code's and VASP's mean charges of an element differed by 0.01 e in the median, and by about 0.3 e at most, in perchlorates, where our DFT code's match a calculation with all the electrons."}, "notes": ["A Bader charge is not an oxidation state: in a salt it's usually smaller, and in an alloy it also counts how the atoms share the space.", "Our own script averages the atoms' charges, and gives any maximum of the density on a bond between two like atoms of a non-metal or metalloid to those atoms.", "The remaining notes are on the crystal's structure and ground state.", "In our tests on UO₂, CeO₂ and CeF₃, the gap in r²SCAN+U was about 1 to 3 eV too narrow (against the measured gaps in Chen and Kaltsoyannis, J. Phys. Chem. C 126, 11426, 2022; Lukens et al., Chemical Science, 2023; and Itoh et al., Journal of Luminescence, 2009).", "r²SCAN+U can choose the wrong magnetic order, or give one to a crystal that really has none."], "caution": "The crystal's structure or ground state is in some doubt; see the notes after the results.", "structure": {"cell": {"a": 8.083, "b": 8.772, "c": 13.874, "beta": 123.23}, "sites": [["Rb", "2a", 0, 0, 0], ["Rb", "4e", 0.2096, 0.0811, 0.7424], ["Ce", "2d", 0.5, 0, 0.5], ["Br", "4e", 0.1517, 0.1746, 0.4454], ["Br", "4e", 0.2585, 0.7215, 0.4223], ["Br", "4e", 0.4032, 0.0597, 0.2677]], "relaxed_in": "r²SCAN+U (U = 1 eV on Ce)", "starting_structure": "a calculated one from the Alexandria database"}, "values": {"mean_charges_e": {"Rb": 0.86, "Ce": 2.0, "Br": -0.77}, "mean_basin_volumes_Å3": {"Rb": 30.3, "Ce": 21.0, "Br": 46.7}}, "ground_state": {"method": "r²SCAN+U", "program": "our DFT code", "energy_above_hull_meV_per_atom": 18, "magnetic_order": "ferromagnetic", "kind_of_order_is_decided_in_this_method": false}, "notes_on_the_results": {"notes": ["The basins leave out 5% of the cell, where the density is under 0.001 electrons per bohr³.", "The remaining notes are on the crystal's structure and ground state.", "The magnetic order is undecided, since the lowest states are too close to rank with confidence. The spins lie 8.1 Å or more apart and hardly couple, so they would be paramagnetic at all but the lowest temperatures."]}, "run_times": {"this_property": ["Our DFT code, r²SCAN+U single point with Bader charges (20 atoms, 60 k-points, spin-polarised): 81 s on 16 vCPUs (Intel Xeon)."]}}